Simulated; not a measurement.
{"material": "amorphous Si₆₅N₂₅H₁₀ at 2.243 g/cm³", "family": "covalent amorphous films", "design": {"base": "Si", "second": "H", "second_percent": 10, "third": "N", "third_percent": 25, "fourth": null, "fourth_percent": 0, "packing": 89}, "nominal_atomic_percent": {"H": 10.0, "N": 25.0, "Si": 65.0}, "method": "One cell of this glass, which learned potentials quenched from the melt and DFT then relaxed. One cell's values scatter about the glass's. Springs hindered gas molecules from forming while it was hot, and where there is Si they also hinder any O from bonding to C or H. The density is an input. So fast a quench leaves far more dangling bonds than a real film has, and the composition may really crystallise or unmix. VASP then calculated the cells in r²SCAN+rVV10 at one k-point, without spin. A cell counts as relaxed if no force is over 0.15 eV/Å. A learned potential proposes how the ions follow a strain or a field, and directions in which it slides are pinned. That can leave one cell's modulus a fifth too high. The moduli are Voigt's averages, an upper bound. Neighbours are counted within 0.4 Å of the sum of their covalent radii but not across four-membered rings, and their means are over the atoms other than hydrogen. The mean bond length averages each kind of bond's median, and leaves out bonds to hydrogen. The formation energy is from the elements' crystals and molecules, whose runs had their own cutoff and k-meshes, with no correction. The electrons' responses are plain r²SCAN's. The spectrum is of independent electrons on a finer mesh, with the empty bands raised by HSE06's shift. The index is at 633 nm, from ε∞ in a finite field, with that spectrum's dispersion. A defect's absorption can pull a cell's index below √ε∞.", "check_against_measurements": {"summary": "Against measurements on deposited films, at their measured densities, this method's mean error, and its root-mean-square error in a change, were: Young's modulus 15% high and 31% (9 cases, and 4 with no value); index 31% high and 76% (10 cases, and 7 with no value); dielectric constant κ 4% low and 23% (13 cases, and 1 with no value). Over amorphous materials of all sorts, they were 1% high and 2% for 50 bond lengths, and 1% high and 13% for 53 coordination numbers. The index did no better than predicting no change. No formation energy or thermal conductivity was compared.", "properties": {"Young's modulus": {"bar": "missed, with an error in a change of 31%, against a bar of 22% and 143% for predicting no change", "least_change_taken_as_resolved": "37%"}, "dielectric constant κ": {"bar": "missed, with an error in a change of 23%, against a bar of 15% and 40% for predicting no change", "least_change_taken_as_resolved": "27%"}, "mean bond length": {"bar": "missed, with an error in a change of 2.7% among films, against a bar of 2% and 22% for predicting no change", "least_change_taken_as_resolved": "4%"}, "mean coordination number": {"bar": "missed, with an error in a change of 13% (15% among films), against a bar of 10% and 69% for predicting no change", "least_change_taken_as_resolved": "17%"}}, "failed": {"refractive index": "an error in a change of 76%, against a bar of 3.5% and 18% for predicting no change"}}, "atoms_in_the_cell": {"H": 11, "N": 27, "Si": 70}, "density_g_per_cm3": 2.243, "youngs_modulus_gpa": 118.907, "mean_coordination": 3.742, "mean_bond_length_angstrom": 2.103, "formation_energy_ev_per_atom": -0.269, "pressure_gpa": -3.615, "bulk_modulus_gpa": 71.324, "shear_modulus_gpa": 48.647, "hse06_gap_between_levels_at_gamma_ev": 0.283, "failures": ["It gave no response to a field. Its gap in r²SCAN is under 0.25 eV, which is too narrow for a finite field."], "structure_from_the_learned_potential": {"cubic_cell_side_angstrom": 12.036, "positions_angstrom": {"H": [[5.321, 3.288, 8.283], [5.817, 4.877, 0.5], [8.271, 3.582, 8.738], [4.441, 4.519, 5.386], [10.402, 0.683, 6.559], [5.812, 3.872, 10.561], [6.413, 11.823, 6.609], [3.043, 3.076, 5.433], [3.969, 10.788, 6.839], [8.675, 4.182, 5.296], [8.46, 1.202, 9.96]], "N": [[1.377, 4.549, 2.2], [10.031, 5.285, 7.937], [8.755, 3.584, 2.749], [10.821, 4.579, 0.841], [6.223, 0.369, 3.914], [8.689, 1.642, 4.789], [6.24, 2.574, 1.774], [8.861, 5.259, 10.716], [2.116, 11.786, 8.397], [3.024, 1.581, 10.543], [2.546, 0.571, 5.608], [8.325, 0.712, 2.21], [1.137, 3.755, 11.421], [6.417, 5.942, 4.781], [10.514, 3.538, 10.22], [0.637, 4.46, 8.718], [3.956, 1.723, 3.14], [3.543, 11.024, 3.416], [8.343, 10.884, 4.983], [6.364, 3.164, 4.345], [4.496, 4.725, 2.802], [3.698, 3.253, 0.607], [2.804, 5.298, 7.108], [0.401, 1.655, 9.708], [3.324, 4.247, 9.77], [2.376, 2.471, 7.855], [8.793, 2.692, 0.147]], "Si": [[2.802, 5.303, 3.026], [8.115, 3.217, 4.354], [5.667, 1.897, 3.331], [10.811, 6.368, 3.739], [0.134, 3.359, 10.004], [9.724, 4.075, 11.67], [7.057, 10.532, 6.264], [8.65, 6.965, 10.578], [6.008, 11.433, 11.853], [2.334, 5.669, 5.399], [3.207, 8.029, 5.374], [2.511, 8.158, 11.3], [2.016, 1.306, 9.114], [0.548, 4.879, 0.631], [11.332, 10.384, 9.823], [2.12, 2.18, 6.158], [0.092, 2.971, 5.26], [2.832, 3.262, 11.138], [7.855, 9.665, 8.349], [9.24, 7.554, 5.045], [9.368, 4.419, 9.257], [10.357, 4.289, 2.514], [5.531, 9.117, 5.119], [9.189, 9.554, 1.049], [10.365, 1.359, 5.235], [2.844, 0.5, 3.86], [3.774, 0.397, 11.67], [0.201, 7.998, 2.639], [3.357, 9.81, 2.1], [5.042, 4.268, 9.362], [10.497, 8.486, 11.288], [2.317, 4.168, 8.321], [1.349, 9.258, 6.199], [8.241, 11.748, 0.729], [2.535, 7.732, 3.024], [5.131, 3.912, 1.359], [11.731, 5.564, 7.703], [0.481, 7.31, 0.308], [0.393, 3.242, 2.97], [9.209, 1.211, 11.253], [7.98, 0.283, 3.948], [1.666, 10.447, 9.466], [8.016, 2.405, 1.665], [5.647, 9.919, 1.579], [2.562, 11.273, 6.773], [5.414, 4.624, 4.294], [5.482, 6.428, 8.573], [6.857, 7.75, 11.755], [2.393, 10.51, 11.866], [11.422, 0.556, 10.722], [4.863, 7.832, 10.546], [5.31, 10.91, 3.606], [2.014, 8.2, 8.975], [0.432, 11.575, 0.621], [11.899, 9.907, 4.513], [1.098, 1.084, 2.306], [3.292, 1.759, 1.497], [6.714, 5.609, 6.522], [7.313, 8.32, 1.912], [11.5, 11.982, 3.689], [7.655, 7.4, 8.479], [12.013, 7.964, 7.824], [11.156, 10.221, 2.095], [6.424, 9.699, 10.352], [10.225, 9.63, 7.883], [3.449, 6.911, 7.523], [8.908, 6.234, 6.946], [7.022, 7.493, 4.206], [9.754, 9.87, 5.467], [0.051, 5.308, 5.443]]}}, "structure_relaxed_by_dft": {"cubic_cell_side_angstrom": 12.036, "positions_angstrom": {"H": [[5.299, 3.318, 8.247], [5.879, 4.884, 0.479], [8.243, 3.577, 8.704], [4.385, 4.481, 5.351], [10.38, 0.656, 6.576], [5.801, 3.781, 10.545], [6.395, 11.863, 6.586], [3.025, 3.103, 5.427], [3.964, 10.781, 6.815], [8.661, 4.217, 5.301], [8.476, 1.192, 9.957]], "N": [[1.364, 4.559, 2.191], [10.02, 5.29, 7.944], [8.774, 3.563, 2.751], [10.813, 4.563, 0.837], [6.225, 0.366, 3.914], [8.664, 1.652, 4.803], [6.255, 2.569, 1.762], [8.858, 5.247, 10.703], [2.098, 11.797, 8.367], [3.014, 1.577, 10.541], [2.54, 0.582, 5.598], [8.341, 0.694, 2.224], [1.124, 3.755, 11.418], [6.407, 5.934, 4.786], [10.503, 3.525, 10.208], [0.628, 4.472, 8.712], [3.957, 1.724, 3.131], [3.545, 11.019, 3.434], [8.35, 10.894, 5.012], [6.36, 3.171, 4.312], [4.489, 4.71, 2.776], [3.724, 3.265, 0.589], [2.824, 5.322, 7.12], [0.403, 1.652, 9.703], [3.313, 4.241, 9.773], [2.369, 2.487, 7.848], [8.815, 2.659, 0.146]], "Si": [[2.8, 5.312, 3.006], [8.105, 3.232, 4.359], [5.665, 1.892, 3.314], [10.84, 6.361, 3.76], [0.126, 3.362, 9.991], [9.717, 4.062, 11.662], [7.032, 10.553, 6.275], [8.648, 6.959, 10.573], [6.014, 11.447, 11.877], [2.355, 5.671, 5.399], [3.241, 7.986, 5.382], [2.476, 8.161, 11.305], [2.02, 1.311, 9.098], [0.535, 4.883, 0.615], [11.348, 10.385, 9.779], [2.108, 2.19, 6.155], [0.065, 2.955, 5.263], [2.824, 3.262, 11.136], [7.807, 9.713, 8.386], [9.257, 7.538, 5.069], [9.353, 4.399, 9.239], [10.368, 4.279, 2.522], [5.553, 9.113, 5.13], [9.215, 9.541, 1.035], [10.328, 1.344, 5.249], [2.836, 0.492, 3.845], [3.752, 0.401, 11.683], [0.222, 7.978, 2.601], [3.356, 9.813, 2.088], [5.04, 4.263, 9.365], [10.512, 8.475, 11.249], [2.316, 4.189, 8.321], [1.369, 9.222, 6.159], [8.244, 11.728, 0.739], [2.565, 7.76, 3.01], [5.159, 3.92, 1.331], [11.722, 5.585, 7.702], [0.471, 7.283, 0.262], [0.41, 3.229, 2.979], [9.228, 1.188, 11.247], [7.98, 0.275, 3.961], [1.698, 10.469, 9.482], [8.031, 2.389, 1.661], [5.653, 9.925, 1.581], [2.557, 11.272, 6.756], [5.387, 4.622, 4.281], [5.475, 6.482, 8.732], [6.882, 7.741, 11.8], [2.41, 10.498, 11.888], [11.438, 0.545, 10.719], [4.863, 7.86, 10.644], [5.322, 10.901, 3.604], [2.023, 8.215, 8.979], [0.464, 11.59, 0.611], [11.87, 10.025, 4.565], [1.102, 1.083, 2.301], [3.268, 1.795, 1.502], [6.73, 5.433, 6.502], [7.338, 8.337, 1.934], [11.441, 0.013, 3.636], [7.644, 7.432, 8.48], [12.035, 7.98, 7.808], [11.188, 10.188, 2.113], [6.428, 9.704, 10.392], [10.176, 9.614, 7.895], [3.493, 6.934, 7.543], [8.876, 6.246, 6.966], [7.028, 7.487, 4.22], [9.733, 9.855, 5.494], [0.072, 5.29, 5.45]]}}, "run_times": ["melt and quenches on learned NEPs in LAMMPS, and an anneal on PET-MAD-S 1.6, 6 runs (108 to 109 atoms): 2,814 to 3,683 s each on 4 vCPUs (Intel Xeon).", "r²SCAN+rVV10 relaxation in VASP, 6 runs (108 to 109 atoms): 371 to 1,136 s each on 16 vCPUs (AMD EPYC, Intel Xeon).", "r²SCAN response to a field in VASP, 3 runs (108 to 109 atoms): 1,288 to 4,168 s each on 16 vCPUs (AMD EPYC, Intel Xeon).", "r²SCAN response to a field in VASP (again, by damped steps, as the Born charges had missed their sum rule) (108 atoms): 5,479 s on 16 vCPUs (AMD EPYC).", "r²SCAN+rVV10 force constants in VASP, 3 runs (108 to 109 atoms): 709 to 889 s each on 16 vCPUs (AMD EPYC).", "r²SCAN+rVV10 elastic constants in VASP, 6 runs (108 to 109 atoms): 823 to 1,857 s each on 16 vCPUs (AMD EPYC, Intel Xeon).", "HSE06 levels in VASP, 4 runs (108 to 109 atoms): 98 to 259 s each on 16 vCPUs (AMD EPYC, Intel Xeon).", "r²SCAN optical spectrum in VASP, 4 runs (108 to 109 atoms): 497 to 1,063 s each on 16 vCPUs (AMD EPYC, Intel Xeon).", "r²SCAN response to a field in VASP, with no result: 96 s on 16 vCPUs (AMD EPYC)."]}